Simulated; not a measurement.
{"formula": "SrAg2BiF8", "space_group": "P-1", "property": "surface energy and work function", "of": {"face": "(0 1 2)", "termination": "F, with F at 0.18 Å, F at 0.33 Å and F at 0.41 Å beneath it as cut"}, "method": {"name": "r²SCAN on a slab", "program": "dft", "known_error": "In our r²SCAN tests on four faces of Fe and Ni, work functions were 0.25 to 1.0 eV too low, and Fe's mean surface energy matched measurement; other magnets' are untested."}, "notes": ["The slab was started in the crystal's magnetic order, and no other was tried at the face.", "The surface stress is rough: in our test on one face of a metal, it went from 0.8 to 1.9 N/m with the mesh and the thickness.", "The moments are sizes, for each element's outermost atoms, however deep those lie. Each is within a sphere whose radius is about 0.4 of its atom's shortest bond, so a change in that bond at the face changes the value by that alone.", "The cut breaks 3.7 Ag–F (2.60 Å), 3.7 Bi–F (2.32 Å) and 3.7 Sr–F (2.49 Å) bonds per nm², besides 3.7 Ag–F (2.78 Å) contacts, for the two new faces together.", "The slab is bare and stoichiometric. A learned potential (PET-OMat) chose its cut and starting positions, from which r²SCAN relaxed it. A reconstruction may have been missed, and no other thickness was tried.", "The values leave out spin–orbit coupling.", "The remaining notes are on the crystal's structure and ground state.", "Without a U, r²SCAN can turn an insulating oxide or halide with moments into a metal.", "r²SCAN can give a metal moments that are too large, or that the real one lacks, and can choose the wrong order."], "caution": "Some of these results are doubtful; see the notes after them.", "structure": {"cell": {"a": 4.069, "b": 5.599, "c": 7.982, "alpha": 85.32, "beta": 90.01, "gamma": 87}, "sites": [["Ag", "2i", 0.4927, 0.4965, 0.2446], ["Sr", "1a", 0, 0, 0], ["Bi", "1b", 0, 0, 0.5], ["F", "2i", 0.0287, 0.7571, 0.7518], ["F", "2i", 0.0318, 0.7519, 0.2809], ["F", "2i", 0.4773, 0.2362, 0.4773], ["F", "2i", 0.4791, 0.2548, 0.98]], "relaxed_in": "r²SCAN", "starting_structure": "a calculated one from the Alexandria database", "slab": {"atoms": 48, "thickness_A": 13.5, "surface_cell": {"a": 4.07, "b": 13.21, "gamma": 87.4}}}, "values": {"surface_energy_J_per_m2": 0.28, "work_function_eV": 6.29, "tensile_surface_stress_averaged_over_directions_N_per_m": 0.3, "outer_atoms_move_out_from_slab_middle_A": {"F": -0.05}, "moment_within_spheres_of_topmost_atoms_μB": {"Ag": 0.03}, "their_moment_within_spheres_in_the_crystal_μB": {"Ag": 0.33}}, "ground_state": {"method": "r²SCAN", "program": "dft", "energy_above_hull_meV_per_atom": 37, "magnetic_order": "ferromagnetic", "kind_of_order_is_decided_in_this_method": false}, "notes_on_the_results": {"notes": ["The slab has a gap of 0.12 eV, at whose middle the Fermi level is taken.", "The atoms of so soft a crystal can stay where the learned potential left them, with forces under the limit, so the outer atoms' moves are unsure.", "The remaining notes are on the crystal's structure and ground state.", "The magnetic order is undecided, since the lowest states are too close to rank with confidence.", "The ground state's Fermi level lies about 0.2 eV above a gap of about 0.4 eV, with 1 electron between them for every 12 atoms, and about 0.2 eV below a gap of about 3.6 eV, with 1 hole between them for every 12 atoms."]}, "run_times": {"this_property": ["The learned potential PET-OMat, first guess at the structure, which DFT may not use (12 atoms): 9 s on 4 vCPUs (AMD EPYC).", "The learned potential PET-OMat, screening and relaxations of candidate slabs, 3 runs (at most 96 atoms): from 59 s (1 face) to 6.8 min (16 faces) on 16 vCPUs, summing to 9.5 min.", "r²SCAN relaxation in a fixed cell, 3 runs (spin-polarised, cell with vacuum): from 3.1 min (48 atoms, 27 k-points, 7 steps) to 7.1 min (72 atoms, 16 k-points, 11 steps) on 16 vCPUs (AMD EPYC), summing to 17 min.", "r²SCAN single point, 6 runs (spin-polarised): from 57 s (12 atoms, 1,188 k-points) to 5.1 min (72 atoms, 36 k-points, cell with vacuum) on 16 vCPUs (AMD EPYC), summing to 17 min.", "r²SCAN single point with band energies (48 atoms, 70 k-points, bands at 26 k-points, spin-polarised, cell with vacuum): 4.5 min on 16 vCPUs (AMD EPYC).", "Together these used 13 vCPU-hours.", "These runs were for 3 cuts of its faces together."]}}